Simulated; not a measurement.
{"formula": "In2SnS", "space_group": "I-42d", "property": "phonon spectrum", "method": {"name": "harmonic phonons by finite displacements in r²SCAN+rVV10", "program": "The DFT code for the forces and phonopy 4.13 for the interpolation, with our own scripts for the force constants and sums", "known_error": "In our tests on crystals that r²SCAN makes metals without moments, the entropy at 298 K was typically 2% from the measured one and at worst 13% too low (13 crystals), the highest optical frequency at Γ, without any longitudinal shift, typically 4% and at worst 14% (14), and the zone's boundary wasn't tested."}, "notes": ["The force constants are from frozen waves at 4 distinct wavevectors, on a superlattice that is at least 12 Å across.", "The electrons are smeared by 0.15 eV, which weakens any anomaly that comes from the Fermi surface.", "The sums over the modes are given whether or not the crystal survives to each temperature, and leave out anharmonicity, thermal expansion and the electrons' part.", "The k-points can move a metal's low modes far: in our tests a denser mesh raised one by half in one metal, and made a large imaginary one real in another.", "An instability that the Fermi surface causes between the calculated wavevectors could be missed, as could a weak one to a uniform strain.", "The Debye temperature is that of a Debye spectrum with the same mean frequency, and can lie far from the usual one, which rests on the sound waves.", "The dispersion's lines are in the reciprocal axes of the conventional cell, and run from Γ up to the wave that doubles the primitive cell. A point with * is interpolated, which is least sure for the lowest branches, and can make a real mode imaginary.", "Wavevectors q are in the reciprocal axes of the conventional cell.", "The values leave out spin–orbit coupling."], "caution": "Some of these results are doubtful; see the notes after them.", "values": {"has_imaginary_modes": false, "highest_frequency_cm-1": 251, "optical_frequencies_at_gamma_cm-1": [40, 40, 53, 53, 61, 66, 131, 132, 157, 164, 164, 171, 193, 193, 197, 206, 212, 223, 223, 232, 232], "frequencies_at_zone_boundary_cm-1": {"q = (1/2, 1/2, 0)": [31, 31, 34, 34, 41, 41, 59, 59, 111, 111, 135, 135, 173, 173, 183, 183, 193, 193, 213, 213, 227, 227, 230, 230], "q = (1/2, 0, 1/2)": [33, 40, 42, 51, 53, 53, 59, 67, 90, 102, 123, 132, 165, 171, 177, 186, 191, 193, 214, 216, 230, 237, 240, 251], "q = (0, 0, 1)": [37, 37, 39, 39, 42, 42, 43, 43, 92, 92, 149, 149, 167, 167, 188, 188, 192, 192, 222, 222, 227, 227, 230, 230]}, "dispersion_cm-1": {"(ζ, 0, 0)": {"ζ = 0": [0, 0, 0, 40, 40, 53, 53, 61, 66, 131, 132, 157, 164, 164, 171, 193, 193, 197, 206, 212, 223, 223, 232, 232], "ζ = 1/4*": [23, 29, 40, 43, 45, 53, 54, 64, 64, 126, 126, 147, 166, 167, 170, 192, 193, 194, 209, 213, 227, 232, 236, 239], "ζ = 1/2*": [36, 39, 41, 48, 50, 58, 59, 67, 87, 111, 111, 138, 162, 173, 175, 190, 191, 192, 215, 216, 231, 237, 240, 250], "ζ = 3/4*": [36, 38, 42, 44, 48, 51, 52, 55, 94, 97, 126, 143, 165, 175, 182, 189, 190, 192, 219, 220, 229, 233, 234, 241], "ζ = 1": [37, 37, 39, 39, 42, 42, 43, 43, 92, 92, 149, 149, 167, 167, 188, 188, 192, 192, 222, 222, 227, 227, 230, 230]}, "(ζ, ζ, 0)": {"ζ = 0": [0, 0, 0, 40, 40, 53, 53, 61, 66, 131, 132, 157, 164, 164, 171, 193, 193, 197, 206, 212, 223, 223, 232, 232], "ζ = 1/8*": [16, 18, 33, 41, 43, 52, 53, 62, 65, 129, 129, 151, 165, 168, 168, 192, 194, 195, 207, 212, 227, 227, 234, 235], "ζ = 1/4*": [27, 35, 37, 41, 46, 56, 57, 61, 71, 125, 127, 143, 166, 168, 174, 189, 193, 194, 211, 213, 228, 231, 236, 239], "ζ = 3/8*": [30, 34, 37, 41, 45, 45, 53, 61, 93, 122, 131, 138, 169, 171, 179, 186, 193, 193, 213, 213, 226, 230, 233, 236], "ζ = 1/2": [31, 31, 34, 34, 41, 41, 59, 59, 111, 111, 135, 135, 173, 173, 183, 183, 193, 193, 213, 213, 227, 227, 230, 230]}, "(0, 0, ζ)": {"ζ = 0": [0, 0, 0, 40, 40, 53, 53, 61, 66, 131, 132, 157, 164, 164, 171, 193, 193, 197, 206, 212, 223, 223, 232, 232], "ζ = 1/4*": [12, 12, 24, 41, 41, 51, 51, 57, 63, 131, 135, 150, 164, 164, 176, 192, 192, 197, 208, 214, 224, 224, 232, 232], "ζ = 1/2*": [24, 24, 41, 41, 42, 48, 48, 54, 57, 125, 142, 146, 165, 165, 183, 191, 191, 196, 213, 218, 225, 225, 232, 232], "ζ = 3/4*": [32, 32, 40, 40, 40, 45, 45, 49, 73, 110, 147, 148, 167, 167, 188, 189, 189, 194, 219, 221, 226, 226, 231, 231], "ζ = 1": [37, 37, 39, 39, 42, 42, 43, 43, 92, 92, 149, 149, 167, 167, 188, 188, 192, 192, 222, 222, 227, 227, 230, 230]}}, "density_of_states": {"bin_width_cm-1": 20, "percent_of_modes": [0, 11, 19, 4, 2, 5, 8, 1, 11, 14, 8, 15, 2]}, "mean_frequency_cm-1": 137, "mean_frequency_by_element_cm-1": {"In": 107, "Sn": 123, "S": 210}, "debye_temperature_of_the_mean_frequency_K": 262, "widest_gap_cm-1": 9, "branch_groups": [{"branches": 18, "range_cm-1": [0, 197], "kinetic_energy_percent": {"In": 63, "Sn": 32}}, {"branches": 6, "range_cm-1": [206, 251], "kinetic_energy_percent": {"S": 85, "In": 12}}], "zero_point_energy_meV_per_atom": 25.4, "vibrational_free_energy_meV_per_atom": {"50 K": 24, "100 K": 17, "200 K": -9, "298 K": -47, "600 K": -205, "1000 K": -475}, "vibrational_entropy_J_per_K_mol_atoms": {"50 K": 8.0, "100 K": 17.7, "200 K": 31.9, "298 K": 41.2, "600 K": 58.2, "1000 K": 70.9}, "isochoric_heat_capacity_J_per_K_mol_atoms": {"50 K": 10.3, "100 K": 17.7, "200 K": 22.6, "298 K": 23.8, "600 K": 24.7, "1000 K": 24.8}, "isochoric_specific_heat_at_298_K_J_per_g_K": 0.25, "mean_on_site_force_constant_N_per_m": {"In": 104, "Sn": 139, "S": 88}, "rms_displacement_along_one_axis_at_298_K_Å": {"In": 0.136, "Sn": 0.133, "S": 0.118}, "rms_displacement_along_one_axis_at_0_K_Å": {"In": 0.046, "Sn": 0.044, "S": 0.055}, "rms_displacement_by_axis_at_298_K_Å": {"In": {"c": 0.138, "perpendicular to c": 0.135}, "Sn": {"c": 0.137, "perpendicular to c": 0.13}, "S": {"c": 0.12, "perpendicular to c": 0.117}}}, "structure": {"cell": {"a": 6.196, "c": 12.726}, "sites": [["In", "8d", 0.2672, 0.25, 0.125], ["Sn", "4a", 0, 0, 0], ["S", "4b", 0, 0, 0.5]], "relaxed_in": "r²SCAN+rVV10", "starting_structure": "a calculated one from the Alexandria database"}, "ground_state": {"method": "r²SCAN+rVV10", "program": "dft", "energy_above_hull_meV_per_atom": 80, "magnetic_order": "none"}, "notes_on_the_results": {"notes": ["The zone's boundary is listed only where a wave doubles the cell. The softest mode there has 58% of its kinetic energy on In and 37% on Sn. Sn moves furthest.", "It's calculated as a metal, without LO–TO splitting, so if the real crystal has a gap, the top of each band of modes may be too low.", "The remaining notes are on the crystal's structure and ground state.", "The ground state's bands, in r²SCAN+rVV10, touch or overlap only slightly, and that functional can close a real gap."]}, "run_times": {"this_property": ["r²SCAN+rVV10 single point (8 atoms, 8×8×8 k-mesh): 43 s on 4 vCPUs (AMD EPYC).", "r²SCAN+rVV10 single point, 30 runs: from 29 s (8 atoms, 8×8×8 k-mesh) to 1.9 min (16 atoms, 256 k-points) on 16 vCPUs (AMD EPYC), summing to 30 min.", "phonopy, phonon spectrum and thermal properties from given force constants (8 atoms): 2 s on 4 vCPUs (AMD EPYC).", "phonopy, phonon density of states from given force constants (8 atoms): 3 s on 4 vCPUs (AMD EPYC).", "phonopy, phonon dispersion from given force constants (8 atoms): 2 s on 4 vCPUs (AMD EPYC).", "Together these used 7.9 vCPU-hours."]}}